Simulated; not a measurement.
{"series": "Core levels after adsorption of Nb(OEt)5 on the metals, nitrides and oxides that meet in selective deposition", "what_changes": "the surface", "about": "These values are gathered from the members' own records, and the series may have further members that aren't given here. A pair of members is compared in the methods that have both. The methods disagree on it if two put it in opposite orders, each by more than any stated margin, and it's otherwise too close to tell if one is within that margin. Signs are counted likewise. A percentage is null where the mean size is within the margin. Agreement between methods doesn't show that they're right.", "quantities": [{"quantity": "Nb 3d5/2 binding energy from the clean face's vacuum level, in eV", "methods_and_checks": ["Plane-wave PAW DFT in VASP 6.6.1, as the difference of total energies with and without a core hole, corrected on a surface for the hole's periodic images. Each functional takes the same structure, which r²SCAN+rVV10 in our DFT code relaxed, mostly from a learned potential's proposal. Each element's binding energies are tied to one measured line, so the functionals' agreement on their size shows little, and it's their changes between members that test them. The runs have a frozen core, and on our test molecules r²SCAN's 2p shifts of Al, Si, P and S were on average 6 to 7% larger than all-electron PySCF's, by up to 0.6 eV, and some metals' were off by as large a share or more. A small shift whose initial- and final-state parts nearly cancel can be off by a larger one. A member with unlike atoms of an element gives the sort that its note names. Unless the quantity names an element, that atom can be of another element from one member to the next, as the one that binds comes first. Outside metals each face has its own zero, its vacuum level, so a change of binding energy between faces includes that of their potentials, and spectra wouldn't show it as it stands. Members can differ in their site and coverage, and their own records have the known errors."], "members": [{"member": "hydroxylated α-Al₂O₃(0001), with 15.3 bridging OH per nm²", "note": "3d5/2 of Nb in Nb(OEt)5, bonded to 5 O, and to O of the surface; its own record has a doubt; its sort is unchecked against measurements. Its energy was slow to settle, probably as electrons drifted into a level that the hole pulls down, so every functional's value may include some or all of that transfer.", "HSE06": 211.63, "PBEsol": 210.89}, {"member": "α-cristobalite SiO₂(101) with 4.9 single silanols per nm²", "note": "3d5/2 of Nb in Nb(OEt)5, bonded to 5 O, and to O of the surface; its sort is unchecked against measurements", "r²SCAN": 212.15, "HSE06": 212.31, "PBEsol": 211.6}]}, {"quantity": "shift from free Nb(OEt)5's Nb bonded to 5 O, in eV", "methods_and_checks": ["Plane-wave PAW DFT in VASP 6.6.1, as the difference of total energies with and without a core hole, corrected on a surface for the hole's periodic images. Each functional takes the same structure, which r²SCAN+rVV10 in our DFT code relaxed, mostly from a learned potential's proposal. Each element's binding energies are tied to one measured line, so the functionals' agreement on their size shows little, and it's their changes between members that test them. The runs have a frozen core, and on our test molecules r²SCAN's 2p shifts of Al, Si, P and S were on average 6 to 7% larger than all-electron PySCF's, by up to 0.6 eV, and some metals' were off by as large a share or more. A small shift whose initial- and final-state parts nearly cancel can be off by a larger one. A member with unlike atoms of an element gives the sort that its note names. Unless the quantity names an element, that atom can be of another element from one member to the next, as the one that binds comes first. Outside metals each face has its own zero, its vacuum level, so a change of binding energy between faces includes that of their potentials, and spectra wouldn't show it as it stands. Members can differ in their site and coverage, and their own records have the known errors."], "members": [{"member": "hydroxylated α-Al₂O₃(0001), with 15.3 bridging OH per nm²", "note": "3d5/2 of Nb in Nb(OEt)5, bonded to 5 O, and to O of the surface; counted from free Nb(OEt)5's Nb bonded to 5 O; its own record has a doubt; its sort is unchecked against measurements. Its energy was slow to settle, probably as electrons drifted into a level that the hole pulls down, so every functional's value may include some or all of that transfer.", "HSE06": -0.58, "PBEsol": -0.7}, {"member": "α-cristobalite SiO₂(101) with 4.9 single silanols per nm²", "note": "3d5/2 of Nb in Nb(OEt)5, bonded to 5 O, and to O of the surface; counted from free Nb(OEt)5's Nb bonded to 5 O; its sort is unchecked against measurements", "r²SCAN": 0.08, "HSE06": 0.09, "PBEsol": 0.02}]}, {"quantity": "O 1s binding energy from the clean face's vacuum level, in eV", "methods_and_checks": ["Plane-wave PAW DFT in VASP 6.6.1, as the difference of total energies with and without a core hole, corrected on a surface for the hole's periodic images. Each functional takes the same structure, which r²SCAN+rVV10 in our DFT code relaxed, mostly from a learned potential's proposal. Each element's binding energies are tied to one measured line, so the functionals' agreement on their size shows little, and it's their changes between members that test them. The runs have a frozen core, and on our test molecules r²SCAN's 2p shifts of Al, Si, P and S were on average 6 to 7% larger than all-electron PySCF's, by up to 0.6 eV, and some metals' were off by as large a share or more. A small shift whose initial- and final-state parts nearly cancel can be off by a larger one. A member with unlike atoms of an element gives the sort that its note names. Unless the quantity names an element, that atom can be of another element from one member to the next, as the one that binds comes first. Outside metals each face has its own zero, its vacuum level, so a change of binding energy between faces includes that of their potentials, and spectra wouldn't show it as it stands. Members can differ in their site and coverage, and their own records have the known errors."], "members": [{"member": "hydroxylated α-Al₂O₃(0001), with 15.3 bridging OH per nm²", "note": "1s of O in Nb(OEt)5, bonded to C and Nb; its sort is unchecked against measurements", "r²SCAN": 535.63, "HSE06": 535.62, "PBEsol": 535.77}, {"member": "α-cristobalite SiO₂(101) with 4.9 single silanols per nm²", "note": "1s of O in Nb(OEt)5, bonded to C and Nb; its sort is unchecked against measurements", "r²SCAN": 536.27, "HSE06": 536.27, "PBEsol": 536.36}], "agreement": {"margin": 0.1, "all methods": {"on_each_member's_sign": {"agree": 2, "disagree": 0}, "on_each_pair's_order": {"agree": 1, "disagree": 0}}, "HSE06 against r²SCAN": {"on_each_member's_sign": {"agree": 2, "disagree": 0}, "on_each_pair's_order": {"agree": 1, "disagree": 0}, "mean_difference": -0.005, "mean_absolute_difference_as_percent_of_the_mean_size": 0.0, "mean_absolute_difference_in_changes_between_members_as_percent_of_their_mean_size": 1.6}, "PBEsol against r²SCAN": {"on_each_member's_sign": {"agree": 2, "disagree": 0}, "on_each_pair's_order": {"agree": 1, "disagree": 0}, "mean_difference": 0.115, "mean_absolute_difference_as_percent_of_the_mean_size": 0.0, "mean_absolute_difference_in_changes_between_members_as_percent_of_their_mean_size": 7.8}}}, {"quantity": "shift from free Nb(OEt)5's O bonded to C and Nb, in eV", "methods_and_checks": ["Plane-wave PAW DFT in VASP 6.6.1, as the difference of total energies with and without a core hole, corrected on a surface for the hole's periodic images. Each functional takes the same structure, which r²SCAN+rVV10 in our DFT code relaxed, mostly from a learned potential's proposal. Each element's binding energies are tied to one measured line, so the functionals' agreement on their size shows little, and it's their changes between members that test them. The runs have a frozen core, and on our test molecules r²SCAN's 2p shifts of Al, Si, P and S were on average 6 to 7% larger than all-electron PySCF's, by up to 0.6 eV, and some metals' were off by as large a share or more. A small shift whose initial- and final-state parts nearly cancel can be off by a larger one. A member with unlike atoms of an element gives the sort that its note names. Unless the quantity names an element, that atom can be of another element from one member to the next, as the one that binds comes first. Outside metals each face has its own zero, its vacuum level, so a change of binding energy between faces includes that of their potentials, and spectra wouldn't show it as it stands. Members can differ in their site and coverage, and their own records have the known errors."], "members": [{"member": "hydroxylated α-Al₂O₃(0001), with 15.3 bridging OH per nm²", "note": "1s of O in Nb(OEt)5, bonded to C and Nb; counted from free Nb(OEt)5's O bonded to C and Nb; its sort is unchecked against measurements", "r²SCAN": -0.84, "HSE06": -0.86, "PBEsol": -0.84}, {"member": "α-cristobalite SiO₂(101) with 4.9 single silanols per nm²", "note": "1s of O in Nb(OEt)5, bonded to C and Nb; counted from free Nb(OEt)5's O bonded to C and Nb; its sort is unchecked against measurements", "r²SCAN": -0.21, "HSE06": -0.22, "PBEsol": -0.25}], "agreement": {"margin": 0.1, "all methods": {"on_each_member's_sign": {"agree": 2, "disagree": 0}, "on_each_pair's_order": {"agree": 1, "disagree": 0}}, "HSE06 against r²SCAN": {"on_each_member's_sign": {"agree": 2, "disagree": 0}, "on_each_pair's_order": {"agree": 1, "disagree": 0}, "mean_difference": -0.015, "mean_absolute_difference_as_percent_of_the_mean_size": 2.9, "mean_absolute_difference_in_changes_between_members_as_percent_of_their_mean_size": 1.6}, "PBEsol against r²SCAN": {"on_each_member's_sign": {"agree": 2, "disagree": 0}, "on_each_pair's_order": {"agree": 1, "disagree": 0}, "mean_difference": -0.02, "mean_absolute_difference_as_percent_of_the_mean_size": 3.8, "mean_absolute_difference_in_changes_between_members_as_percent_of_their_mean_size": 6.3}}}, {"quantity": "C 1s binding energy from the clean face's vacuum level, in eV", "methods_and_checks": ["Plane-wave PAW DFT in VASP 6.6.1, as the difference of total energies with and without a core hole, corrected on a surface for the hole's periodic images. Each functional takes the same structure, which r²SCAN+rVV10 in our DFT code relaxed, mostly from a learned potential's proposal. Each element's binding energies are tied to one measured line, so the functionals' agreement on their size shows little, and it's their changes between members that test them. The runs have a frozen core, and on our test molecules r²SCAN's 2p shifts of Al, Si, P and S were on average 6 to 7% larger than all-electron PySCF's, by up to 0.6 eV, and some metals' were off by as large a share or more. A small shift whose initial- and final-state parts nearly cancel can be off by a larger one. A member with unlike atoms of an element gives the sort that its note names. Unless the quantity names an element, that atom can be of another element from one member to the next, as the one that binds comes first. Outside metals each face has its own zero, its vacuum level, so a change of binding energy between faces includes that of their potentials, and spectra wouldn't show it as it stands. Members can differ in their site and coverage, and their own records have the known errors."], "members": [{"member": "hydroxylated α-Al₂O₃(0001), with 15.3 bridging OH per nm²", "note": "1s of C in Nb(OEt)5, bonded to 2 H, O and C; its sort is unchecked against measurements", "r²SCAN": 290.78, "HSE06": 290.81, "PBEsol": 290.74}, {"member": "α-cristobalite SiO₂(101) with 4.9 single silanols per nm²", "note": "1s of C in Nb(OEt)5, bonded to 2 H, O and C; its sort is unchecked against measurements", "r²SCAN": 291.48, "HSE06": 291.53, "PBEsol": 291.44}], "agreement": {"margin": 0.1, "all methods": {"on_each_member's_sign": {"agree": 2, "disagree": 0}, "on_each_pair's_order": {"agree": 1, "disagree": 0}}, "HSE06 against r²SCAN": {"on_each_member's_sign": {"agree": 2, "disagree": 0}, "on_each_pair's_order": {"agree": 1, "disagree": 0}, "mean_difference": 0.04, "mean_absolute_difference_as_percent_of_the_mean_size": 0.0, "mean_absolute_difference_in_changes_between_members_as_percent_of_their_mean_size": 2.9}, "PBEsol against r²SCAN": {"on_each_member's_sign": {"agree": 2, "disagree": 0}, "on_each_pair's_order": {"agree": 1, "disagree": 0}, "mean_difference": -0.04, "mean_absolute_difference_as_percent_of_the_mean_size": 0.0, "mean_absolute_difference_in_changes_between_members_as_percent_of_their_mean_size": 0.0}}}, {"quantity": "shift from free Nb(OEt)5's C bonded to 2 H, O and C, in eV", "methods_and_checks": ["Plane-wave PAW DFT in VASP 6.6.1, as the difference of total energies with and without a core hole, corrected on a surface for the hole's periodic images. Each functional takes the same structure, which r²SCAN+rVV10 in our DFT code relaxed, mostly from a learned potential's proposal. Each element's binding energies are tied to one measured line, so the functionals' agreement on their size shows little, and it's their changes between members that test them. The runs have a frozen core, and on our test molecules r²SCAN's 2p shifts of Al, Si, P and S were on average 6 to 7% larger than all-electron PySCF's, by up to 0.6 eV, and some metals' were off by as large a share or more. A small shift whose initial- and final-state parts nearly cancel can be off by a larger one. A member with unlike atoms of an element gives the sort that its note names. Unless the quantity names an element, that atom can be of another element from one member to the next, as the one that binds comes first. Outside metals each face has its own zero, its vacuum level, so a change of binding energy between faces includes that of their potentials, and spectra wouldn't show it as it stands. Members can differ in their site and coverage, and their own records have the known errors."], "members": [{"member": "hydroxylated α-Al₂O₃(0001), with 15.3 bridging OH per nm²", "note": "1s of C in Nb(OEt)5, bonded to 2 H, O and C; counted from free Nb(OEt)5's C bonded to 2 H, O and C; its sort is unchecked against measurements", "r²SCAN": -0.84, "HSE06": -0.86, "PBEsol": -0.88}, {"member": "α-cristobalite SiO₂(101) with 4.9 single silanols per nm²", "note": "1s of C in Nb(OEt)5, bonded to 2 H, O and C; counted from free Nb(OEt)5's C bonded to 2 H, O and C; its sort is unchecked against measurements", "r²SCAN": -0.14, "HSE06": -0.14, "PBEsol": -0.18}], "agreement": {"margin": 0.1, "all methods": {"on_each_member's_sign": {"agree": 2, "disagree": 0}, "on_each_pair's_order": {"agree": 1, "disagree": 0}}, "HSE06 against r²SCAN": {"on_each_member's_sign": {"agree": 2, "disagree": 0}, "on_each_pair's_order": {"agree": 1, "disagree": 0}, "mean_difference": -0.01, "mean_absolute_difference_as_percent_of_the_mean_size": 2.0, "mean_absolute_difference_in_changes_between_members_as_percent_of_their_mean_size": 2.9}, "PBEsol against r²SCAN": {"on_each_member's_sign": {"agree": 2, "disagree": 0}, "on_each_pair's_order": {"agree": 1, "disagree": 0}, "mean_difference": -0.04, "mean_absolute_difference_as_percent_of_the_mean_size": 8.2, "mean_absolute_difference_in_changes_between_members_as_percent_of_their_mean_size": 0.0}}}, {"quantity": "shift from free Nb(OEt)5's C bonded to 3 H and C, in eV", "methods_and_checks": ["Plane-wave PAW DFT in VASP 6.6.1, as the difference of total energies with and without a core hole, corrected on a surface for the hole's periodic images. Each functional takes the same structure, which r²SCAN+rVV10 in our DFT code relaxed, mostly from a learned potential's proposal. Each element's binding energies are tied to one measured line, so the functionals' agreement on their size shows little, and it's their changes between members that test them. The runs have a frozen core, and on our test molecules r²SCAN's 2p shifts of Al, Si, P and S were on average 6 to 7% larger than all-electron PySCF's, by up to 0.6 eV, and some metals' were off by as large a share or more. A small shift whose initial- and final-state parts nearly cancel can be off by a larger one. A member with unlike atoms of an element gives the sort that its note names. Unless the quantity names an element, that atom can be of another element from one member to the next, as the one that binds comes first. Outside metals each face has its own zero, its vacuum level, so a change of binding energy between faces includes that of their potentials, and spectra wouldn't show it as it stands. Members can differ in their site and coverage, and their own records have the known errors."], "members": [{"member": "hydroxylated α-Al₂O₃(0001), with 15.3 bridging OH per nm²", "note": "1s of C in Nb(OEt)5, bonded to 3 H and C; counted from free Nb(OEt)5's C bonded to 3 H and C; its sort is unchecked against measurements", "r²SCAN": -1.0, "HSE06": -1.01, "PBEsol": -1.02}, {"member": "α-cristobalite SiO₂(101) with 4.9 single silanols per nm²", "note": "1s of C in Nb(OEt)5, bonded to 3 H and C; counted from free Nb(OEt)5's C bonded to 3 H and C; its sort is unchecked against measurements", "r²SCAN": -0.52, "HSE06": -0.53, "PBEsol": -0.55}], "agreement": {"margin": 0.1, "all methods": {"on_each_member's_sign": {"agree": 2, "disagree": 0}, "on_each_pair's_order": {"agree": 1, "disagree": 0}}, "HSE06 against r²SCAN": {"on_each_member's_sign": {"agree": 2, "disagree": 0}, "on_each_pair's_order": {"agree": 1, "disagree": 0}, "mean_difference": -0.01, "mean_absolute_difference_as_percent_of_the_mean_size": 1.3, "mean_absolute_difference_in_changes_between_members_as_percent_of_their_mean_size": 0.0}, "PBEsol against r²SCAN": {"on_each_member's_sign": {"agree": 2, "disagree": 0}, "on_each_pair's_order": {"agree": 1, "disagree": 0}, "mean_difference": -0.025, "mean_absolute_difference_as_percent_of_the_mean_size": 3.3, "mean_absolute_difference_in_changes_between_members_as_percent_of_their_mean_size": 2.1}}}, {"quantity": "shift from the substrate's own line, of a surface atom that the species has changed, in eV", "methods_and_checks": ["Plane-wave PAW DFT in VASP 6.6.1, as the difference of total energies with and without a core hole, corrected on a surface for the hole's periodic images. Each functional takes the same structure, which r²SCAN+rVV10 in our DFT code relaxed, mostly from a learned potential's proposal. Each element's binding energies are tied to one measured line, so the functionals' agreement on their size shows little, and it's their changes between members that test them. The runs have a frozen core, and on our test molecules r²SCAN's 2p shifts of Al, Si, P and S were on average 6 to 7% larger than all-electron PySCF's, by up to 0.6 eV, and some metals' were off by as large a share or more. A small shift whose initial- and final-state parts nearly cancel can be off by a larger one. A member with unlike atoms of an element gives the sort that its note names. Unless the quantity names an element, that atom can be of another element from one member to the next, as the one that binds comes first. Outside metals each face has its own zero, its vacuum level, so a change of binding energy between faces includes that of their potentials, and spectra wouldn't show it as it stands. Members can differ in their site and coverage, and their own records have the known errors."], "members": [{"member": "hydroxylated α-Al₂O₃(0001), with 15.3 bridging OH per nm²", "note": "1s of surface O bonded to H and Al, and to Nb of the species; its sort is unchecked against measurements", "r²SCAN": 1.73, "HSE06": 1.81, "PBEsol": 1.57}, {"member": "α-cristobalite SiO₂(101) with 4.9 single silanols per nm²", "note": "1s of surface O bonded to H and Si, and to Nb of the species; its sort is unchecked against measurements", "r²SCAN": 0.82, "HSE06": 0.87, "PBEsol": 0.75}], "agreement": {"margin": 0.1, "all methods": {"on_each_member's_sign": {"agree": 2, "disagree": 0}, "on_each_pair's_order": {"agree": 1, "disagree": 0}}, "HSE06 against r²SCAN": {"on_each_member's_sign": {"agree": 2, "disagree": 0}, "on_each_pair's_order": {"agree": 1, "disagree": 0}, "mean_difference": 0.065, "mean_absolute_difference_as_percent_of_the_mean_size": 5.1, "mean_absolute_difference_in_changes_between_members_as_percent_of_their_mean_size": 3.3}, "PBEsol against r²SCAN": {"on_each_member's_sign": {"agree": 2, "disagree": 0}, "on_each_pair's_order": {"agree": 1, "disagree": 0}, "mean_difference": -0.115, "mean_absolute_difference_as_percent_of_the_mean_size": 9.0, "mean_absolute_difference_in_changes_between_members_as_percent_of_their_mean_size": 9.9}}}]}